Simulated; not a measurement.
{"series": "Core levels after a step on several surfaces: H₂S replaces a surface NH₂ with SH, releasing NH₃", "what_changes": "the surface", "about": "These values are gathered from the members' own records, and the series may have further members that aren't given here. A pair of members is compared in the methods that have both. The methods disagree on it if two put it in opposite orders, each by more than any stated margin, and it's otherwise too close to tell if one is within that margin. Signs are counted likewise. A percentage is null where the mean size is within the margin. Agreement between methods doesn't show that they're right.", "quantities": [{"quantity": "S 2p3/2 binding energy from the clean face's vacuum level, in eV", "methods_and_checks": ["Plane-wave PAW DFT in VASP 6.6.1, as the difference of total energies with and without a core hole, corrected on a surface for the hole's periodic images. Each functional takes the same structure, which r²SCAN+rVV10 in our DFT code relaxed, mostly from a learned potential's proposal. Each element's binding energies are tied to one measured line, so the functionals' agreement on their size shows little, and it's their changes between members that test them. The runs have a frozen core, and on our test molecules r²SCAN's 2p shifts of Al, Si, P and S were on average 6 to 7% larger than all-electron PySCF's, by up to 0.6 eV, and some metals' were off by as large a share or more. A small shift whose initial- and final-state parts nearly cancel can be off by a larger one. A member with unlike atoms of an element gives the sort that its note names. Unless the quantity names an element, that atom can be of another element from one member to the next, as the one that binds comes first. Outside metals each face has its own zero, its vacuum level, so a change of binding energy between faces includes that of their potentials, and spectra wouldn't show it as it stands. Members can differ in their site and coverage, and their own records have the known errors."], "members": [{"member": "GaN(10-10), with one NH₂ on each top Ga and one H on each top N", "note": "2p3/2 of S in SH, bonded to H, and to Ga of the surface; its sort is unchecked against measurements", "r²SCAN": 166.12, "HSE06": 166.18, "PBEsol": 166.12}, {"member": "β-Si₃N₄(10-10) with 4.5 NH₂ and 4.5 NH per nm²", "note": "2p3/2 of S in SH, bonded to H, and to Si of the surface; its sort is unchecked against measurements", "r²SCAN": 166.06, "HSE06": 166.1, "PBEsol": 166.08}], "agreement": {"margin": 0.1, "all methods": {"on_each_member's_sign": {"agree": 2, "disagree": 0}, "on_each_pair's_order": {"agree": 0, "disagree": 0, "too_close_to_tell": 1}}, "HSE06 against r²SCAN": {"on_each_member's_sign": {"agree": 2, "disagree": 0}, "on_each_pair's_order": {"agree": 0, "disagree": 0, "too_close_to_tell": 1}, "mean_difference": 0.05, "mean_absolute_difference_as_percent_of_the_mean_size": 0.0, "mean_absolute_difference_in_changes_between_members_as_percent_of_their_mean_size": null}, "PBEsol against r²SCAN": {"on_each_member's_sign": {"agree": 2, "disagree": 0}, "on_each_pair's_order": {"agree": 0, "disagree": 0, "too_close_to_tell": 1}, "mean_difference": 0.01, "mean_absolute_difference_as_percent_of_the_mean_size": 0.0, "mean_absolute_difference_in_changes_between_members_as_percent_of_their_mean_size": null}}}, {"quantity": "shift from the substrate's own line, of a surface atom that the species has changed, in eV", "methods_and_checks": ["Plane-wave PAW DFT in VASP 6.6.1, as the difference of total energies with and without a core hole, corrected on a surface for the hole's periodic images. Each functional takes the same structure, which r²SCAN+rVV10 in our DFT code relaxed, mostly from a learned potential's proposal. Each element's binding energies are tied to one measured line, so the functionals' agreement on their size shows little, and it's their changes between members that test them. The runs have a frozen core, and on our test molecules r²SCAN's 2p shifts of Al, Si, P and S were on average 6 to 7% larger than all-electron PySCF's, by up to 0.6 eV, and some metals' were off by as large a share or more. A small shift whose initial- and final-state parts nearly cancel can be off by a larger one. A member with unlike atoms of an element gives the sort that its note names. Unless the quantity names an element, that atom can be of another element from one member to the next, as the one that binds comes first. Outside metals each face has its own zero, its vacuum level, so a change of binding energy between faces includes that of their potentials, and spectra wouldn't show it as it stands. Members can differ in their site and coverage, and their own records have the known errors."], "members": [{"member": "GaN(10-10), with one NH₂ on each top Ga and one H on each top N", "note": "2p3/2 of surface Ga bonded to 3 N, and to S of the species; its sort is unchecked against measurements", "r²SCAN": 0.29, "HSE06": 0.29, "PBEsol": 0.29}, {"member": "β-Si₃N₄(10-10) with 4.5 NH₂ and 4.5 NH per nm²", "note": "2p3/2 of surface Si bonded to 3 N, and to S of the species; its sort is unchecked against measurements", "r²SCAN": 0.22, "HSE06": 0.24, "PBEsol": 0.22}], "agreement": {"margin": 0.1, "all methods": {"on_each_member's_sign": {"agree": 2, "disagree": 0}, "on_each_pair's_order": {"agree": 0, "disagree": 0, "too_close_to_tell": 1}}, "HSE06 against r²SCAN": {"on_each_member's_sign": {"agree": 2, "disagree": 0}, "on_each_pair's_order": {"agree": 0, "disagree": 0, "too_close_to_tell": 1}, "mean_difference": 0.01, "mean_absolute_difference_as_percent_of_the_mean_size": 3.9, "mean_absolute_difference_in_changes_between_members_as_percent_of_their_mean_size": null}, "PBEsol against r²SCAN": {"on_each_member's_sign": {"agree": 2, "disagree": 0}, "on_each_pair's_order": {"agree": 0, "disagree": 0, "too_close_to_tell": 1}, "mean_difference": 0.0, "mean_absolute_difference_as_percent_of_the_mean_size": 0.0, "mean_absolute_difference_in_changes_between_members_as_percent_of_their_mean_size": null}}}]}